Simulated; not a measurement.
{"material": "an amorphous solid of 10.6% BaO, 42.3% Bi₂O₃, 47.1% SiO₂ by moles", "nominal_atomic_percent": {"Ba": 2.82, "Bi": 22.64, "O": 61.95, "Si": 12.59}, "how_its_cells_were_made": "The learned potential PET-MAD-S 1.6 cooled 6 melts of about 99 atoms (starting temperature 3600 to 4300 K) at 78 to 95 K/ps, with its pressure corrected to DFT's, to 45% of their starting temperature, and then to 300 K in a few ps. VASP, in r²SCAN+rVV10 without spin, then relaxed each glass's atoms and volume at 0 K. Springs kept the hot anions from pairing. So fast a quench leaves more disorder than a real glass has, and the composition may really crystallise or unmix.", "cell": "Number 5 of 6. One cell's values scatter about the glass's.", "atoms_in_the_cell": {"Ba": 3, "Bi": 22, "O": 60, "Si": 12}, "structure": {"method": "A learned potential's quench, last relaxed in r²SCAN+rVV10 by our DFT code.", "cubic_cell_side_angstrom": 11.514, "positions_angstrom": {"Ba": [[1.51, 1.27, 1.4], [5.1, 4.64, 7.38], [9.03, 7.54, 1.43]], "Bi": [[6.27, 10.17, 3.49], [0.68, 9.75, 7.24], [10.55, 3.96, 2.39], [11.25, 1.4, 4.87], [11.03, 9.81, 3.83], [9.86, 0.8, 8.55], [8.79, 0.35, 1.15], [6.07, 9.53, 0.12], [4.79, 9.06, 7.12], [10.7, 6.65, 5.88], [6.6, 1.0, 6.5], [8.08, 3.6, 0.04], [2.9, 3.77, 4.28], [4.42, 3.63, 11.4], [1.66, 8.71, 0.78], [3.51, 10.66, 9.82], [7.31, 6.93, 5.4], [8.55, 8.9, 9.29], [2.89, 6.68, 9.66], [3.14, 1.0, 6.65], [6.67, 3.96, 3.73], [9.24, 5.27, 8.5]], "O": [[3.31, 8.51, 10.86], [10.43, 9.97, 9.61], [8.83, 10.66, 7.41], [0.11, 5.32, 10.35], [0.81, 10.65, 5.24], [7.19, 5.45, 9.2], [10.5, 0.4, 11.39], [1.2, 7.9, 5.84], [2.16, 3.05, 7.12], [10.0, 4.44, 6.49], [5.83, 5.22, 11.47], [7.75, 1.34, 11.05], [10.25, 8.87, 6.07], [4.97, 6.62, 9.32], [9.12, 5.07, 1.28], [6.98, 7.56, 10.89], [11.29, 6.75, 8.22], [3.86, 6.84, 2.2], [4.95, 4.72, 4.55], [2.71, 4.44, 2.29], [2.92, 10.08, 7.69], [3.39, 6.85, 7.02], [7.49, 9.02, 5.88], [7.34, 9.38, 1.92], [7.46, 3.8, 5.85], [6.0, 1.97, 3.93], [9.12, 2.0, 6.88], [8.99, 6.9, 4.23], [5.02, 11.05, 6.32], [2.04, 5.58, 4.98], [3.81, 1.6, 2.37], [10.85, 9.4, 0.79], [9.17, 2.46, 1.6], [0.96, 2.89, 9.65], [7.99, 10.09, 10.93], [9.19, 10.69, 4.67], [11.11, 0.23, 3.02], [0.91, 2.62, 3.64], [5.85, 2.79, 10.0], [0.26, 3.4, 0.64], [1.2, 10.63, 10.99], [3.34, 4.01, 9.32], [2.96, 1.33, 8.8], [5.98, 7.7, 3.73], [9.92, 3.31, 10.2], [5.99, 2.92, 1.55], [5.32, 0.26, 10.74], [4.43, 9.39, 2.67], [9.69, 7.15, 10.24], [9.5, 2.84, 4.41], [0.81, 7.84, 10.48], [3.48, 7.86, 4.62], [6.15, 0.23, 1.97], [3.06, 5.61, 0.04], [6.94, 0.83, 8.6], [0.12, 0.36, 7.56], [5.28, 9.62, 9.05], [8.81, 6.82, 7.12], [1.26, 6.7, 1.66], [4.89, 2.17, 6.77]], "Si": [[2.32, 2.88, 8.72], [2.53, 6.98, 5.65], [5.4, 1.62, 2.41], [6.24, 6.24, 10.26], [9.02, 3.29, 5.9], [6.4, 1.25, 10.06], [11.1, 10.43, 11.05], [4.42, 7.87, 3.31], [11.25, 6.84, 9.84], [11.43, 3.72, 10.61], [2.66, 5.89, 1.6], [8.9, 9.82, 6.03]]}}, "density": {"method": "The volume that VASP's r²SCAN+rVV10 gave after the learned potential's quench.", "known_error": "It was 4% from the measured density (root mean square) in 45 oxide glasses and dense films.", "g_per_cm3": 6.86}, "thermal_conductivity": {"method": "Calculated by the harmonic theory of Allen and Feldman, in r²SCAN+rVV10 without spin, by our plane-wave PAW DFT code. That relaxed the cell's atoms again at its volume, to 0.003 eV/Å, and found its force constants by perturbation theory, at 500 eV and Γ. They were interpolated to 4×4×4 wavevectors, with the long-ranged forces of the Born charges. A mode's diffusivity sums its couplings to the others by the heat flux, and we gave that sum's delta function a Gaussian's standard deviation of 0.98 meV, which is four spacings of the lower half of the modes. The modes have Bose–Einstein statistics, and the structure is frozen at every temperature. Anharmonicity, the long free paths of sound waves, any electrons' heat and a film's interfaces are left out.", "known_error": "It usually reads low, and it failed its check on films. For about 55 bulk oxide glasses at room temperature, it gave a median 0.8 of the measured value, and 0.65 to 1.1 for eight in ten. About a quarter of those were measured as diffusivities, which we multiplied by our own heat capacities. For 19 oxide and nitride films the median was 0.8 too, but that range was 0.5 to 1.6, and it predicted the changes between one laboratory's films no better than assuming none. In–Zn and In–Ga–Zn oxides read 0.45 to 0.75, and no oxide of Hf or Zr could be checked. Other temperatures are nearly unchecked, and the cold values can be much lower still, as Si₃N₄'s was at 100 K.", "at_300_k_w_per_m_k": 0.474, "along_x_y_and_z_at_300_k_w_per_m_k": [0.484, 0.508, 0.432], "by_temperature_w_per_m_k": {"100 K": 0.282, "150 K": 0.359, "200 K": 0.411, "250 K": 0.448, "300 K": 0.474, "400 K": 0.508, "500 K": 0.528, "600 K": 0.54}}, "dielectric_response": {"method": "Perturbation theory in r²SCAN+rVV10 by our DFT code, on a shifted 2×2×2 mesh, with the ions' part from the harmonic modes at Γ. One soft mode can dominate that part in a cell.", "known_error": "These weren't themselves checked against measurements. In 356 oxide cells both constants were a median 2% above those of a method in VASP, whose static constant erred by about 25% against measured oxides. That one was 1.6 to 1.8 times too high for five of nine films with much La or Zr, and only 0.4 to 0.6 of the four highest measured constants, those of Nb₂O₅, SrTa₂O₆, LaLuO₃ and a bismuth borate.", "electronic_dielectric_constant": 4.14, "static_dielectric_constant": 21.4, "mean_born_charges_e": {"Ba": 2.88, "Bi": 3.87, "O": -2.25, "Si": 3.45}}, "run_times": ["r²SCAN+rVV10 relaxation, perturbation theory with a field and Allen–Feldman sums in our DFT code (97 atoms): 655 s on 16 vCPUs (AMD EPYC)."]}